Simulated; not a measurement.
{"formula": "FeCoIr2", "space_group": "I-4m2", "property": "orbital make-up of the electronic states", "method": {"name": "r²SCAN, with Löwdin's projections of the states", "program": "our DFT code", "known_error": "In our tests on 61 crystals, our DFT code and VASP agreed within 0.05 eV on a centre and 1 point on a share nine times in ten, but another choice of orbitals often changes a share by 10 to 60% of itself, and typically moves a centre by 0.1 eV, or by 0.3 for an early metal's d and 0.7 for a metal's p."}, "notes": ["Our DFT code projects the states on free atoms' orbitals, made orthogonal by Löwdin's method, and our own script averages over energy, so counts and shares are approximate.", "A shell's centre is the mean energy of the middle 80% of its filled states, over all its element's atoms, and its marks are the means around their 10% and 90% points. Its count includes its share of the bonds, so a formally empty shell has one too.", "Energies are from the Fermi level, and states are counted down to −12 eV. A shell may have gaps between its marks, so its centre is a mean and needn't be a level. Weight in a distant band can pull a mark far out, and the centre too.", "Densities of states are of both spins, and are converged to about 5%, except beside narrow peaks and in dips. Those at the Fermi level are averaged over about 0.1 eV, so beside a steep edge they take in its tail.", "The rest of the states lies in shells that aren't named, such as most elements' outer s, or in no orbital, as between the atoms. Most metals' empty p shells aren't projected on, so their neighbours' counts and shares take in part of that weight.", "These states are calculated without spin–orbit coupling, which would split Ir 5d.", "The remaining notes are on the crystal's structure and ground state.", "r²SCAN puts the magnetic metals Cr, Fe and Co too low in energy beside many of their compounds, so one that has been made can seem unstable, most of all where that element is among its competing phases.", "r²SCAN can give a metal moments that are too large, or that the real one lacks, and can choose the wrong order."], "caution": "The crystal's structure or ground state is in some doubt; see the notes after the results.", "values": {"filled_shells": {"Fe 3d": {"electrons_per_atom": 6.6, "centre_eV": -3.28, "lower_mark_eV": -5.7, "upper_mark_eV": -0.9}, "Co 3d": {"electrons_per_atom": 7.7, "centre_eV": -2.48, "lower_mark_eV": -5.0, "upper_mark_eV": -0.5}, "Ir 5d": {"electrons_per_atom": 8.0, "centre_eV": -3.72, "lower_mark_eV": -6.2, "upper_mark_eV": -0.9}}, "states_at_the_fermi_level_per_eV_per_atom": 0.88, "mean_states_per_eV_per_atom_in_ranges_from_the_fermi_level": {"−1.5 to 0 eV": 1.14, "−0.3 to 0 eV": 0.95, "0 to 0.3 eV": 0.93, "0 to 1.5 eV": 0.97}, "shares_at_the_fermi_level_percent": {"Ir 5d": 42, "Co 3d": 38, "Fe 3d": 13, "the rest": 7}, "states_at_the_fermi_level_per_eV_per_atom_of_its_element": {"Fe 3d": 0.47, "Co 3d": 1.35, "Ir 5d": 0.74}}, "structure": {"cell": {"a": 3.71, "c": 7.499}, "sites": [["Fe", "2a", 0, 0, 0], ["Co", "2c", 0, 0.5, 0.25], ["Ir", "2b", 0, 0, 0.5], ["Ir", "2d", 0, 0.5, 0.75]], "relaxed_in": "r²SCAN", "starting_structure": "a calculated one from the Alexandria database"}, "ground_state": {"method": "r²SCAN", "program": "our DFT code", "energy_above_hull_meV_per_atom": 101, "magnetic_order": "ferromagnetic", "kind_of_order_is_decided_in_this_method": false}, "notes_on_the_results": {"notes": ["Within 1.5 eV of the Fermi level the density of states, per eV and atom and averaged over about 0.1 eV, is highest (1.35) at −1.20 eV. Within 1.5 eV of the Fermi level it is lowest (0.88) at −0.05 eV.", "The remaining notes are on the crystal's structure and ground state.", "The magnetic order is undecided, since the lowest states are too close to rank with confidence."]}, "run_times": {"this_property": ["Our DFT code, r²SCAN single point with density of states (4 atoms, 11×11×11 k-mesh, 20×20×20 k-mesh for the density of states, spin-polarised): 39 s on 16 vCPUs (AMD EPYC)."]}}